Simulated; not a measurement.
{"material": "Ba₀.₅Ca₀.₅ZrO₃/SrZr₀.₂₅Ti₀.₇₅O₃ on NdScO₃(001)", "family": "junctions of perovskite oxides", "design": {"substrate": "NdScO3", "face": "001", "first": "Ba0.5Ca0.5ZrO3", "second": "SrZr0.25Ti0.75O3"}, "junction": "Ba₀.₅Ca₀.₅ZrO₃/SrZr₀.₂₅Ti₀.₇₅O₃ on NdScO₃(001)", "structure": "perovskite", "substrate": "NdScO₃", "face": "(001)", "method": {"program": "dft", "version": "0.2.0 for most permittivities and relaxations of superlattices", "settings": "PAW at 520 eV. Each layer is relaxed in r²SCAN as a strained bulk crystal. Its band edges are those of a dielectric-dependent hybrid, which is PBE0 with its share of exact exchange set once to the inverse of the layer's electronic permittivity in r²SCAN. r²SCAN adds the shifts from a finer k-mesh and from spin–orbit coupling. The potentials at the atoms of an r²SCAN superlattice line up the two layers, whose middles are held while the interfaces relax, and the barriers are the mean of its two interfaces'."}, "check_against_measurements": {"summary": "The barrier for holes was compared with five measured junctions (Schafranek et al., 2011; Treske et al., 2015; Baniecki et al., 2017; Kim et al., 2019; Hoffmann et al., 2026), which are too few for a verdict. Two of the five are photoemission values that their authors think 0.3 and 0.4 eV too small, and two more junctions were left out since laboratories disagree. Its mean error was 0.58 eV in a value, more than the measured values' mean size of 0.34 eV, and 0.43 eV in a change between two junctions, which beats predicting no change (0.73 eV) only through one of the five. Two barriers calculated as 1.1 eV were measured as 0.16 and 0.30 eV, and one calculated as −0.54 eV as 0.15 eV. HSE06, which hadn't been chosen beforehand, did better on the same five, with 0.37 eV in a value and 0.16 eV in a change. The barrier for electrons did worse than predicting no change, with a mean error of 1.2 eV on six junctions, whose values were derived from valence offsets and gaps, or from tunnelling fits that their authors call underestimates (Kim et al., 2017 and 2019; Cho et al., 2021). Alloys and the gaps are unchecked.", "properties": {"barrier for holes": {"bar": "missed, with too few cases, an error in a change of 0.43 eV, against a bar of 0.35 and 0.73 for predicting no change, and an error in a value of 0.58 eV, against a bar of 0.17", "least_change_taken_as_resolved": "0.75 eV"}}, "failed": {"barrier for electrons": "an error in a change of 0.83 eV, against a bar of 0.13 and 0.27 for predicting no change"}}, "warnings": "An alloy is one small ordered cell, the interfaces are undoped, and the atoms don't vibrate. Whether a layer could be grown, or would relax its strain, separate or take another structure, is untested. Each bulk layer keeps a centre of inversion, so a ferroelectric is calculated unpolarised. The superlattice's free planes can polarise. In five junctions with a titanate, barring their moves in the plane changed the r²SCAN line-up by up to 0.05 eV. Relaxed in the DFT code's r²SCAN, eleven alloys' lattice constants lay from 0.1% below to 0.8% above the interpolated ones, so an alloy's strains can be out by that much. Two B cations in equal amounts are in rock-salt order, whose gap may be far from a random alloy's. The layers share an AO plane at one interface and a BO₂ plane at the other, and the barriers are the mean of the two. Those planes leave no charge even where the cations' valences differ, so any electron gas is left out.", "definitions": "The barrier for electrons is the second layer's conduction edge less the first's, and that for holes is the first's valence edge less the second's. Of the four methods, the last is the result, and the only one that the check against measurements speaks of. The substrate only sets the lattice in the plane. Strain is positive under tension, against a lattice that in an alloy is interpolated linearly between calculated ones.", "barriers_from_the_first_layer_into_the_second_eV": {"r²SCAN": {"electrons": -1.24, "holes": -0.384}, "HSE06": {"electrons": -1.108, "holes": -0.422}, "dielectric-dependent hybrid": {"electrons": -1.243, "holes": -0.615}, "that hybrid with spin–orbit coupling": {"electrons": -1.243, "holes": -0.597}}, "calculated_alignment": "straddling (type I)", "layers": [{"material": "Ba₀.₅Ca₀.₅ZrO₃", "is_an_ordered_model_of_an_alloy": true, "strains_along_the_cell_vectors_in_the_plane_percent": [-2.17, -2.17], "principal_strains_in_the_plane_percent": [-2.17, -2.17], "strain_along_the_growth_percent": 2.51, "mean_bonds_A": {"Zr–O": 2.096}, "mean_B_O_B_angles_degrees": {"in the plane": 152.7, "across the plane": 157.8}, "electronic_permittivity_r2scan": 4.4, "share_of_exact_exchange": 0.227, "orbitals_of_the_edges_r2scan": {"valence": {"O 2p": 0.975, "Zr 4p": 0.005, "Ba 5p": 0.019}, "conduction": {"O 2p": 0.037, "Zr 4d": 0.962}}, "gap_eV": {"r²SCAN": 3.987, "HSE06": 4.997, "dielectric-dependent hybrid": 5.529, "that hybrid with spin–orbit coupling": 5.509}, "structure_before_relaxing_A": {"symbols": ["O", "O", "O", "O", "O", "O", "O", "O", "O", "O", "O", "O", "Zr", "Zr", "Zr", "Zr", "Ba", "Ca", "Ba", "Ca"], "cell": [[5.683, 0.0, 0.0], [0.0, 5.683, 0.0], [0.0, 0.0, 8.323803]], "positions": [[1.278675, 1.562825, -0.208099], [4.120175, 1.278675, 0.208099], [1.562825, 4.404325, -0.208099], [4.404325, 4.120175, 0.208099], [0.284144, 0.0, 2.080951], [2.557356, 2.8415, 2.080951], [1.278675, 1.562825, 4.370001], [4.120175, 1.278675, 3.953802], [1.562825, 4.404325, 4.370001], [4.404325, 4.120175, 3.953802], [-0.284144, 0.0, 6.242852], [3.125644, 2.8415, 6.242852], [0.0, 0.0, 0.0], [2.8415, 2.8415, 0.0], [0.0, 0.0, 4.161902], [2.8415, 2.8415, 4.161902], [2.8415, 0.0, 2.080951], [0.0, 2.8415, 2.080951], [2.8415, 0.0, 6.242852], [0.0, 2.8415, 6.242852]]}, "structure_after_relaxing_A": {"symbols": ["O", "O", "O", "O", "O", "O", "O", "O", "O", "O", "O", "O", "Zr", "Zr", "Zr", "Zr", "Ba", "Ca", "Ba", "Ca"], "cell": [[5.683, 0.0, 0.0], [0.0, 5.683, 0.0], [0.0, 0.0, 8.421139]], "positions": [[1.116169, 1.725362, 8.003153], [3.995708, 1.154176, 0.002357], [1.687292, 4.528824, 8.418782], [4.566831, 3.957638, 0.417985], [0.173377, 0.373612, 2.105285], [2.465588, 2.671079, 2.105285], [1.116169, 1.725362, 4.628555], [3.995708, 1.154176, 4.208212], [1.687292, 4.528824, 4.212926], [4.566831, 3.957638, 3.792584], [5.509623, -0.373612, 6.315854], [3.217412, 3.011921, 6.315854], [-0.0, -0.0, 0.0], [2.8415, 2.8415, 0.0], [-0.0, -0.0, 4.210569], [2.8415, 2.8415, 4.210569], [2.919609, -0.079357, 2.105285], [0.085922, 2.753715, 2.105285], [2.763391, 0.079357, 6.315854], [-0.085922, 2.929285, 6.315854]]}}, {"material": "SrZr₀.₂₅Ti₀.₇₅O₃", "is_an_ordered_model_of_an_alloy": true, "strains_along_the_cell_vectors_in_the_plane_percent": [1.55, 1.55], "principal_strains_in_the_plane_percent": [1.55, 1.55], "strain_along_the_growth_percent": -0.65, "mean_bonds_A": {"Zr–O": 2.08, "Ti–O": 1.983}, "mean_B_O_B_angles_degrees": {"in the plane": 167.8, "across the plane": 167.4}, "electronic_permittivity_r2scan": 5.25, "share_of_exact_exchange": 0.191, "orbitals_of_the_edges_r2scan": {"valence": {"O 2p": 0.994}, "conduction": {"O 2p": 0.008, "Ti 3d": 0.989}}, "gap_eV": {"r²SCAN": 2.363, "HSE06": 3.467, "dielectric-dependent hybrid": 3.67, "that hybrid with spin–orbit coupling": 3.669}, "structure_before_relaxing_A": {"symbols": ["O", "O", "O", "O", "O", "O", "O", "O", "O", "O", "O", "O", "Zr", "Ti", "Ti", "Ti", "Sr", "Sr", "Sr", "Sr"], "cell": [[5.683, 0.0, 0.0], [0.0, 5.683, 0.0], [0.0, 0.0, 7.841083]], "positions": [[1.278675, 1.562825, -0.196026], [4.120175, 1.278675, 0.196026], [1.562825, 4.404325, -0.196026], [4.404325, 4.120175, 0.196026], [0.284152, 0.0, 1.960271], [2.557348, 2.8415, 1.960271], [1.278675, 1.562825, 4.116567], [4.120175, 1.278675, 3.724516], [1.562825, 4.404325, 4.116567], [4.404325, 4.120175, 3.724516], [-0.284152, 0.0, 5.880813], [3.125652, 2.8415, 5.880813], [0.0, 0.0, 0.0], [2.8415, 2.8415, 0.0], [0.0, 0.0, 3.920542], [2.8415, 2.8415, 3.920542], [2.8415, 0.0, 1.960271], [0.0, 2.8415, 1.960271], [2.8415, 0.0, 5.880813], [0.0, 2.8415, 5.880813]]}, "structure_after_relaxing_A": {"symbols": ["O", "O", "O", "O", "O", "O", "O", "O", "O", "O", "O", "O", "Zr", "Ti", "Ti", "Ti", "Sr", "Sr", "Sr", "Sr"], "cell": [[5.683, 0.0, 0.0], [0.0, 5.683, 0.0], [0.004754, -0.020765, 7.862893]], "positions": [[1.299897, 1.615833, 7.703345], [4.045012, 1.292712, 0.143771], [1.642742, 4.369522, 7.719122], [4.387857, 4.046401, 0.159548], [0.228269, 0.017161, 2.041011], [2.636151, 2.843744, 1.986449], [1.432445, 1.404925, 4.079757], [4.272269, 1.420293, 3.794678], [1.415485, 4.241942, 4.068214], [4.255309, 4.25731, 3.783136], [5.459485, -0.037927, 5.821881], [3.051602, 2.818491, 5.876444], [0.0, 0.0, -0.0], [2.8415, 2.8415, -0.0], [0.002377, -0.010383, 3.931446], [2.843877, 2.831117, 3.931446], [2.83888, -0.042124, 2.028904], [0.00803, 2.807013, 2.03209], [2.848873, 0.021359, 5.833989], [-0.003276, 2.855222, 5.830803]]}}], "superlattice": {"thicknesses_A": {"Ba₀.₅Ca₀.₅ZrO₃": 23.2, "SrZr₀.₂₅Ti₀.₇₅O₃": 25.6}, "atoms_held": [1, 3, 6, 8, 11, 14, 17, 20, 23, 26, 29, 31, 34, 36, 39, 42, 45, 48, 51, 53, 56, 59, 63, 66, 70, 73, 76, 79, 82, 85, 89, 92, 95, 98, 102, 105, 108, 111, 115, 118], "structure_before_relaxing_A": {"symbols": ["O", "O", "O", "O", "O", "O", "O", "O", "O", "O", "O", "O", "O", "O", "O", "O", "O", "O", "O", "O", "O", "O", "O", "O", "O", "O", "O", "O", "O", "O", "O", "O", "O", "Zr", "Zr", "Zr", "Zr", "Zr", "Zr", "Zr", "Zr", "Zr", "Zr", "Zr", "Ba", "Ba", "Ba", "Ca", "Ca", "Ca", "Ba", "Ba", "Ca", "Ca", "Ca", "O", "O", "O", "O", "O", "O", "O", "O", "O", "O", "O", "O", "O", "O", "O", "O", "O", "O", "O", "O", "O", "O", "O", "O", "O", "O", "O", "O", "O", "O", "O", "O", "O", "O", "O", "O", "O", "O", "O", "Zr", "Zr", "Zr", "Ti", "Ti", "Ti", "Ti", "Ti", "Ti", "Ti", "Ti", "Ti", "Ti", "Sr", "Sr", "Sr", "Sr", "Sr", "Sr", "Sr", "Sr", "Sr", "Sr", "Sr", "Sr", "Sr"], "cell": [[5.683, 0.0, 0.0], [0.0, 5.683, 0.0], [0.01545, -0.067486, 48.712535]], "positions": [[1.131619, 1.657876, 48.294549], [1.116169, 1.725362, 8.003153], [1.116169, 1.725362, 16.424292], [3.995708, 1.154176, 8.423496], [3.995708, 1.154176, 16.844635], [1.702742, 4.461338, 48.710178], [1.687292, 4.528824, 8.418782], [1.687292, 4.528824, 16.839921], [4.566831, 3.957638, 8.839124], [4.566831, 3.957638, 17.260263], [0.173377, 0.373612, 2.105285], [0.173377, 0.373612, 10.526424], [0.173377, 0.373612, 18.947563], [2.465588, 2.671079, 2.105285], [2.465588, 2.671079, 10.526424], [2.465588, 2.671079, 18.947563], [1.116169, 1.725362, 4.628555], [1.116169, 1.725362, 13.049694], [1.116169, 1.725362, 21.470833], [3.995708, 1.154176, 4.208212], [3.995708, 1.154176, 12.629351], [3.995708, 1.154176, 21.05049], [1.687292, 4.528824, 4.212926], [1.687292, 4.528824, 12.634065], [1.687292, 4.528824, 21.055204], [4.566831, 3.957638, 3.792584], [4.566831, 3.957638, 12.213723], [4.566831, 3.957638, 20.634862], [5.509623, 5.309388, 6.315854], [5.509623, 5.309388, 14.736993], [3.217412, 3.011921, 6.315854], [3.217412, 3.011921, 14.736993], [3.217412, 3.011921, 23.158132], [0.0, -0.0, 0.0], [5.683, -0.0, 8.421139], [5.683, -0.0, 16.842278], [2.8415, 2.8415, 8.421139], [2.8415, 2.8415, 16.842278], [5.683, -0.0, 4.210569], [5.683, -0.0, 12.631708], [5.683, -0.0, 21.052847], [2.8415, 2.8415, 4.210569], [2.8415, 2.8415, 12.631708], [2.8415, 2.8415, 21.052847], [2.919609, 5.603643, 2.105285], [2.919609, 5.603643, 10.526424], [2.919609, 5.603643, 18.947563], [0.085922, 2.753715, 2.105285], [0.085922, 2.753715, 10.526424], [0.085922, 2.753715, 18.947563], [2.763391, 0.079357, 6.315854], [2.763391, 0.079357, 14.736993], [5.597078, 2.929285, 6.315854], [5.597078, 2.929285, 14.736993], [5.597078, 2.929285, 23.158132], [1.296332, 1.631407, 24.964308], [1.301086, 1.610642, 32.827201], [1.30584, 1.589877, 40.690094], [4.046201, 1.287521, 25.267627], [4.050955, 1.266756, 33.13052], [4.055709, 1.245991, 40.993413], [4.045012, 1.292712, 0.143771], [1.639177, 4.385096, 24.980085], [1.643931, 4.364331, 32.842978], [1.648685, 4.343566, 40.705871], [4.389046, 4.04121, 25.283404], [4.3938, 4.020445, 33.146297], [4.398554, 3.99968, 41.00919], [4.387857, 4.046401, 0.159548], [0.229458, 0.01197, 27.164867], [0.234212, -0.008795, 35.02776], [0.238966, -0.02956, 42.890653], [2.63734, 2.838553, 27.110305], [2.642094, 2.817788, 34.973198], [2.646848, 2.797023, 42.836091], [1.433634, 1.399734, 29.203613], [1.438388, 1.378969, 37.066506], [1.443142, 1.358204, 44.929399], [4.273458, 1.415102, 28.918534], [4.278212, 1.394337, 36.781427], [4.282966, 1.373572, 44.64432], [1.416674, 4.236751, 29.19207], [1.421428, 4.215986, 37.054963], [1.426182, 4.195221, 44.917856], [4.256498, 4.252119, 28.906992], [4.261252, 4.231354, 36.769885], [4.266006, 4.210589, 44.632778], [5.45592, -0.022353, 23.082844], [5.460674, 5.639882, 30.945737], [5.465428, 5.619117, 38.80863], [5.470182, 5.598352, 46.671523], [3.052791, 2.8133, 31.0003], [3.057545, 2.792535, 38.863193], [3.062299, 2.77177, 46.726086], [5.684189, -0.005191, 25.123856], [5.688943, -0.025956, 32.986749], [5.693697, -0.046721, 40.849642], [2.842689, 2.836309, 25.123856], [2.847443, 2.815544, 32.986749], [2.852197, 2.794779, 40.849642], [2.8415, 2.8415, 0.0], [5.686566, -0.015574, 29.055302], [5.69132, -0.036339, 36.918195], [5.696074, -0.057104, 44.781088], [2.845066, 2.825926, 29.055302], [2.84982, 2.805161, 36.918195], [2.854574, 2.784396, 44.781088], [2.840069, 5.635685, 27.15276], [2.844823, 5.61492, 35.015653], [2.849577, 5.594155, 42.878546], [0.009219, 2.801822, 27.155946], [0.013973, 2.781057, 35.018839], [0.018727, 2.760292, 42.881732], [2.845308, 0.036933, 23.094952], [2.850062, 0.016168, 30.957845], [2.854816, -0.004597, 38.820738], [2.85957, -0.025362, 46.683631], [5.680913, 2.850031, 30.954659], [5.685667, 2.829266, 38.817552], [5.690421, 2.808501, 46.680445]]}, "structure_after_relaxing_A": {"symbols": ["O", "O", "O", "O", "O", "O", "O", "O", "O", "O", "O", "O", "O", "O", "O", "O", "O", "O", "O", "O", "O", "O", "O", "O", "O", "O", "O", "O", "O", "O", "O", "O", "O", "Zr", "Zr", "Zr", "Zr", "Zr", "Zr", "Zr", "Zr", "Zr", "Zr", "Zr", "Ba", "Ba", "Ba", "Ca", "Ca", "Ca", "Ba", "Ba", "Ca", "Ca", "Ca", "O", "O", "O", "O", "O", "O", "O", "O", "O", "O", "O", "O", "O", "O", "O", "O", "O", "O", "O", "O", "O", "O", "O", "O", "O", "O", "O", "O", "O", "O", "O", "O", "O", "O", "O", "O", "O", "O", "O", "Zr", "Zr", "Zr", "Ti", "Ti", "Ti", "Ti", "Ti", "Ti", "Ti", "Ti", "Ti", "Ti", "Sr", "Sr", "Sr", "Sr", "Sr", "Sr", "Sr", "Sr", "Sr", "Sr", "Sr", "Sr", "Sr"], "cell": [[5.683, 0.0, 0.0], [0.0, 5.683, 0.0], [0.01545, -0.067486, 48.712535]], "positions": [[1.36283, 1.52658, 48.49692], [1.116169, 1.725362, 8.003153], [1.104472, 1.732565, 16.433112], [3.995708, 1.154176, 8.423496], [3.987404, 1.152353, 16.879405], [1.638925, 4.291342, 48.679191], [1.687292, 4.528824, 8.418782], [1.686732, 4.534022, 16.84228], [4.566831, 3.957638, 8.839124], [4.561606, 3.957896, 17.250359], [0.151596, 0.361629, 2.111643], [0.173377, 0.373612, 10.526424], [0.18638, 0.358162, 18.949913], [2.524744, 2.70435, 2.034239], [2.465588, 2.671079, 10.526424], [2.448746, 2.7056, 18.968193], [1.12115, 1.726046, 4.593509], [1.116169, 1.725362, 13.049694], [1.138702, 1.710188, 21.487337], [3.979785, 1.131248, 4.179836], [3.995708, 1.154176, 12.629351], [3.961681, 1.106256, 21.080473], [1.704249, 4.53733, 4.170207], [1.687292, 4.528824, 12.634065], [1.725494, 4.548871, 21.254527], [4.594154, 3.936215, 3.771104], [4.566831, 3.957638, 12.213723], [4.603744, 3.924621, 20.603566], [5.515884, 5.308197, 6.307536], [5.509623, 5.309388, 14.736993], [3.215977, 3.007295, 6.294742], [3.217412, 3.011921, 14.736993], [3.261528, 2.927241, 23.175808], [0.002094, -0.021919, 0.059044], [5.683, -0.0, 8.421139], [5.679088, -0.005161, 16.843176], [2.8415, 2.8415, 8.421139], [2.834244, 2.841391, 16.855211], [5.679192, -0.006434, 4.209521], [5.683, 0.0, 12.631708], [5.694749, 0.008298, 21.054307], [2.854073, 2.844873, 4.165829], [2.8415, 2.8415, 12.631708], [2.870924, 2.842543, 21.093645], [2.901104, 5.618347, 2.035012], [2.919609, 5.603643, 10.526424], [2.914244, 5.590487, 18.983735], [0.094895, 2.754077, 2.018005], [0.085922, 2.753715, 10.526424], [0.079244, 2.737255, 18.912983], [2.759731, 0.081879, 6.29947], [2.763391, 0.079357, 14.736993], [5.599587, 2.923193, 6.290865], [5.597078, 2.929285, 14.736993], [5.697794, 2.987162, 23.177211], [1.253079, 1.645061, 24.776586], [1.301086, 1.610642, 32.827201], [1.30527, 1.591585, 40.678064], [4.021064, 1.261091, 25.258845], [4.050955, 1.266756, 33.13052], [4.052445, 1.241137, 40.981296], [4.086581, 1.322806, -0.028566], [1.624306, 4.366807, 24.986993], [1.643931, 4.364331, 32.842978], [1.649557, 4.344909, 40.744385], [4.378735, 4.042379, 25.41774], [4.3938, 4.020445, 33.146297], [4.399483, 4.002191, 41.031711], [4.44975, 4.005503, 0.353371], [0.271816, 0.121318, 27.148538], [0.234212, -0.008795, 35.02776], [0.253451, 0.063317, 42.911516], [2.59767, 2.797994, 27.099576], [2.642094, 2.817788, 34.973198], [2.673517, 2.731872, 42.84966], [1.468045, 1.433389, 29.242914], [1.438388, 1.378969, 37.066506], [1.486404, 1.397843, 45.01443], [4.250605, 1.446281, 28.916888], [4.278212, 1.394337, 36.781427], [4.317397, 1.358136, 44.756221], [1.404227, 4.272225, 29.169889], [1.421428, 4.215986, 37.054963], [1.451399, 4.182179, 44.859203], [4.303383, 4.282197, 28.864152], [4.261252, 4.231354, 36.769885], [4.294772, 4.244539, 44.590341], [5.359555, -0.333058, 23.088793], [5.462122, 5.679592, 30.936026], [5.465428, 5.619117, 38.80863], [5.539246, 5.468348, 46.710013], [3.066157, 2.863777, 31.002032], [3.057545, 2.792535, 38.863193], [3.062768, 2.944092, 46.760378], [5.685016, 0.016046, 25.094585], [5.688943, -0.025956, 32.986749], [5.680613, -0.054373, 40.863712], [2.891514, 2.874425, 25.113197], [2.847443, 2.815544, 32.986749], [2.835434, 2.779454, 40.859503], [2.825318, 2.807597, 0.021066], [5.696096, -0.160519, 29.036878], [5.69132, -0.036339, 36.918195], [5.545266, -0.082874, 44.795488], [2.843594, 2.672228, 29.048035], [2.84982, 2.805161, 36.918195], [2.706235, 2.785136, 44.816582], [2.855142, 5.569059, 27.145896], [2.844823, 5.61492, 35.015653], [2.80136, 5.599906, 42.87709], [0.027834, 2.742016, 27.15018], [0.013973, 2.781057, 35.018839], [-0.039011, 2.730362, 42.886348], [2.819381, 0.129641, 23.174261], [2.859872, -0.058447, 30.965247], [2.854816, -0.004597, 38.820738], [2.792531, -0.059135, 46.70803], [5.673066, 2.787833, 30.962578], [5.685667, 2.829266, 38.817552], [5.619408, 2.778855, 46.729148]]}}, "run_times": ["r²SCAN relaxation of a strained layer in the DFT code, 4 runs (20 atoms): 42 to 102 s each on 16 vCPUs (Intel Xeon).", "r²SCAN bands and permittivity of a strained layer in the DFT code, 2 runs (20 atoms): 115 to 190 s each on 16 vCPUs (Intel Xeon).", "r²SCAN, HSE06, dielectric-dependent hybrid and spin–orbit levels of a strained layer in the DFT code, 2 runs (20 atoms): 171 to 305 s each on 16 vCPUs (Intel Xeon).", "r²SCAN relaxation of the superlattice (120 atoms): 307 s on 16 vCPUs (Intel Xeon)."]}